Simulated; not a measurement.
{"material": "amorphous Ga₁O₁.₂₉N₀.₁₄ on monolayer MoTe₂", "family": "amorphous insulators on monolayer channels", "design": {"channel": "MoTe2", "host": "Ga", "guest": null, "share": 0.5, "nitrogen": 0.1}, "what": "one periodic stack of amorphous Ga₁O₁.₂₉N₀.₁₄ and monolayer MoTe₂, with two interfaces", "formula": "Ga70Mo12H8N10O94Te24", "method": "A stack is periodic, with one perfect trigonal prismatic sheet of 12 formula units between the two faces of a film of the insulator. The film was melted and quenched alone by the learned potential PET-MAD, with every mass set to 25 u, and four hydrogens on each face, which extra anions balance (two H₂O in an oxide). Restraints kept it within 21 Å, the anions apart, and each hydrogen on an anion near its face. That potential, with D3's dispersion, laid the sheet on the film and set the stack's height. Then r²SCAN+rVV10 relaxed its atoms for up to about eight steps at Γ, and r²SCAN at one other k-point lined up the sheet and the film's middle by the potentials at their atoms. The insulator's edges are medians over 6 cells of the glass alone, which PET-MAD quenched and r²SCAN relaxed. They are from PBE0 with 1/ε∞ of exact exchange, in one snapshot of PET-MAD's zero-point and 300 K vibrations. The sheet is cut from the 2H crystal, as r²SCAN+rVV10 relaxes that. Its edges are the free sheet's in HSE06, each moved as spin–orbit coupling moves r²SCAN's. The code is our DFT code, but for the crystal, the spin–orbit shifts and the glass's ε∞, which are VASP's.", "check_against_measurements": {"summary": "This method failed its check, against 20 barriers for holes by photoemission on MoS₂ and WS₂ of one or more layers. A change of insulator was 1.31 eV off (root mean square), where 0.5 was allowed and predicting no change gives 1.28. The values were 1.0 eV off, and the worst, one each of TiO₂ and ZnO, 2.5 eV. Three changes of channel on silica were 0.95 eV off, against 0.57. Six conduction edges by internal photoemission were from 0.4 eV too low to 1.4 eV too high. These figures are from before hydrogen was tethered to the anions in the melt. The channel's gap, which the barrier for electrons subtracts, is unchecked, as are the density, the permittivity and the bonds.", "properties": {}}, "caveats": ["The barriers rest on the dipoles of the film's faces, which the potential and the assumed amount of hydrogen set, and the standard errors leave that out. The potential feels no long-range field, and nothing keeps a film unpolarised. So a stack's barriers are for the film's middle, between faces whose own can differ by 2 eV. An insulator that is grown on a sheet may meet it quite differently, and its screening of the sheet's gap isn't included.", "A stack has a gap if r²SCAN gives it over 0.3 eV at its one k-point. The others are averaged in, and the mean is unsound if they are the majority.", "By our own rule, a cell is partly crystallised if its cations' strongest Bragg peak is over half a perfect crystal's. Glassy ones have 0.15 to 0.4 of it, and some lie between.", "The hybrid's gaps of these glasses can miss those of real films by about 2 eV either way. Silica's is 9.9 eV against a measured 8.9 (Afanas'ev and Stesmans, 2000).", "The quick quench leaves defects in some films, such as molecules of water, or silicon with under four anions."], "this_stack": {"electron_barrier_ev": -0.923, "hole_barrier_ev": 3.836, "r2scan_gap_at_one_k_point_ev": 0.634}, "mean_of_all_stacks": {"electron_barrier_ev": -0.488, "hole_barrier_ev": 3.404, "percent_with_a_gap": 93.75}, "partly_crystallised": false, "strongest_bragg_peak_of_the_cations": 0.245, "closest_pair_across_without_hydrogen": {"atoms": "Te–O", "angstrom": 2.98}, "hydrogens_on_no_anion": 0, "oxygens_with_two_or_more_hydrogens": 1, "quench_ps": 15.3, "structure_from_learned_potential": {"lattice_angstrom": [[12.271, 0.0, 0.0], [-6.135, 10.627, 0.0], [0.0, 0.0, 25.373]], "sites_fractional": [["Mo", 0.1412, 0.6557, 0.0698], ["Te", 0.8062, 0.3233, 0.9981], ["Te", 0.8071, 0.3232, 0.1397], ["Mo", 0.3087, 0.99, 0.0707], ["Te", 0.9742, 0.6557, 0.9995], ["Te", 0.9741, 0.6551, 0.1409], ["Mo", 0.1404, 0.1552, 0.0704], ["Te", 0.8074, 0.8195, 0.9991], ["Te", 0.8079, 0.8227, 0.1398], ["Mo", 0.3067, 0.4878, 0.069], ["Te", 0.9739, 0.1551, 0.9985], ["Te", 0.9696, 0.1553, 0.1372], ["Mo", 0.473, 0.8223, 0.0703], ["Te", 0.1419, 0.4902, 0.9977], ["Te", 0.1401, 0.4876, 0.1399], ["Mo", 0.4737, 0.3224, 0.0699], ["Te", 0.1424, 0.9893, 0.0003], ["Te", 0.141, 0.9897, 0.1419], ["Mo", 0.6405, 0.6547, 0.0701], ["Te", 0.3056, 0.319, 0.9992], ["Te", 0.3067, 0.3223, 0.1407], ["Mo", 0.8042, 0.9867, 0.0683], ["Te", 0.4745, 0.6565, 0.9993], ["Te", 0.4722, 0.6536, 0.1403], ["Mo", 0.6399, 0.1566, 0.0692], ["Te", 0.3078, 0.8233, 0.999], ["Te", 0.3066, 0.8218, 0.1413], ["Mo", 0.8063, 0.4895, 0.0697], ["Te", 0.4731, 0.1559, 0.9984], ["Te", 0.4751, 0.1571, 0.1411], ["Mo", 0.975, 0.8223, 0.0704], ["Te", 0.6394, 0.4883, 0.9981], ["Te", 0.64, 0.4886, 0.1413], ["Mo", 0.9733, 0.3242, 0.0682], ["Te", 0.6373, 0.988, 0.9988], ["Te", 0.6405, 0.99, 0.14], ["Ga", 0.4073, 0.5907, 0.8459], ["O", 0.3868, 0.4661, 0.8937], ["O", 0.2763, 0.3119, 0.314], ["N", 0.7226, 0.3174, 0.5196], ["O", 0.8482, 0.1826, 0.7982], ["O", 0.814, 0.9664, 0.4699], ["O", 0.4573, 0.0397, 0.3756], ["O", 0.6138, 0.0187, 0.8566], ["Ga", 0.3282, 0.1771, 0.4748], ["O", 0.2597, 0.7894, 0.3401], ["Ga", 0.0081, 0.7658, 0.4383], ["Ga", 0.9141, 0.1218, 0.5912], ["Ga", 0.4528, 0.4092, 0.3286], ["O", 0.8931, 0.8792, 0.5775], ["O", 0.6569, 0.1284, 0.6796], ["O", 0.3051, 0.2867, 0.5925], ["O", 0.5085, 0.3374, 0.8758], ["O", 0.6297, 0.7194, 0.441], ["Ga", 0.1752, 0.3001, 0.5629], ["O", 0.0184, 0.9591, 0.8756], ["Ga", 0.9074, 0.6468, 0.3422], ["N", 0.2612, 0.048, 0.3013], ["Ga", 0.1816, 0.39, 0.3358], ["Ga", 0.2579, 0.9876, 0.6599], ["O", 0.9846, 0.6508, 0.8698], ["O", 0.9646, 0.3478, 0.2406], ["Ga", 0.2102, 0.9252, 0.5238], ["Ga", 0.5043, 0.6766, 0.6298], ["O", 0.1267, 0.4703, 0.7355], ["Ga", 0.4887, 0.6469, 0.4004], ["O", 0.2188, 0.1076, 0.6802], ["O", 0.2239, 0.31, 0.6997], ["O", 0.9825, 0.0673, 0.6418], ["O", 0.5469, 0.8127, 0.5236], ["Ga", 0.825, 0.5041, 0.7367], ["Ga", 0.4745, 0.4773, 0.7442], ["Ga", 0.3781, 0.3323, 0.8371], ["O", 0.9752, 0.6519, 0.7291], ["O", 0.8529, 0.7118, 0.3962], ["O", 0.9248, 0.8485, 0.4742], ["Ga", 0.7155, 0.6646, 0.6917], ["N", 0.2757, 0.7021, 0.5488], ["Ga", 0.9155, 0.7672, 0.542], ["O", 0.3602, 0.9905, 0.7184], ["O", 0.5522, 0.5773, 0.2994], ["N", 0.9278, 0.2966, 0.4483], ["Ga", 0.8768, 0.9936, 0.3268], ["O", 0.3252, 0.8962, 0.487], ["Ga", 0.4641, 0.0095, 0.4471], ["Ga", 0.4017, 0.1451, 0.3444], ["Ga", 0.3397, 0.2707, 0.6639], ["Ga", 0.7338, 0.8348, 0.8551], ["O", 0.4743, 0.4398, 0.6725], ["Ga", 0.6792, 0.3456, 0.3417], ["Ga", 0.9875, 0.0236, 0.4922], ["O", 0.672, 0.7298, 0.6358], ["O", 0.1769, 0.4269, 0.6123], ["O", 0.8512, 0.3725, 0.7257], ["O", 0.039, 0.031, 0.3284], ["Ga", 0.2798, 0.5547, 0.5634], ["O", 0.7505, 0.9672, 0.6822], ["Ga", 0.1154, 0.7036, 0.6816], ["O", 0.1714, 0.3864, 0.4093], ["O", 0.0049, 0.4627, 0.817], ["N", 0.7401, 0.5288, 0.679], ["Ga", 0.6827, 0.4527, 0.5259], ["O", 0.3569, 0.9127, 0.8345], ["O", 0.3631, 0.4677, 0.7937], ["Ga", 0.8806, 0.4895, 0.8489], ["O", 0.5305, 0.0238, 0.5846], ["Ga", 0.3113, 0.4259, 0.4484], ["Ga", 0.3389, 0.741, 0.4758], ["Ga", 0.5471, 0.6638, 0.5083], ["O", 0.0308, 0.161, 0.5389], ["O", 0.1001, 0.1756, 0.2331], ["O", 0.0211, 0.2537, 0.3301], ["O", 0.1969, 0.4224, 0.5115], ["Ga", 0.1447, 0.6381, 0.3741], ["Ga", 0.9822, 0.213, 0.2562], ["Ga", 0.3753, 0.7631, 0.7018], ["O", 0.9388, 0.2203, 0.7064], ["Ga", 0.6082, 0.3434, 0.822], ["Ga", 0.465, 0.8548, 0.8326], ["Ga", 0.1357, 0.0546, 0.3895], ["O", 0.0227, 0.7534, 0.2958], ["Ga", 0.4346, 0.8731, 0.3541], ["O", 0.7597, 0.2532, 0.3168], ["Ga", 0.6405, 0.9943, 0.6349], ["N", 0.5506, 0.7552, 0.8426], ["O", 0.6024, 0.6468, 0.7425], ["Ga", 0.8573, 0.5515, 0.6248], ["O", 0.3055, 0.1664, 0.4031], ["O", 0.6894, 0.338, 0.4122], ["O", 0.8178, 0.5945, 0.5602], ["O", 0.9009, 0.2604, 0.6041], ["Ga", 0.823, 0.2664, 0.6686], ["O", 0.3951, 0.6051, 0.4638], ["O", 0.0092, 0.486, 0.5272], ["O", 0.8643, 0.8144, 0.7011], ["O", 0.4563, 0.8479, 0.4252], ["O", 0.228, 0.1918, 0.8365], ["Ga", 0.8344, 0.8959, 0.6428], ["N", 0.4417, 0.572, 0.5705], ["O", 0.0473, 0.1137, 0.4289], ["O", 0.1047, 0.8502, 0.6738], ["O", 0.2824, 0.5311, 0.2865], ["Ga", 0.8457, 0.061, 0.7465], ["O", 0.6519, 0.802, 0.2365], ["O", 0.4539, 0.7103, 0.3415], ["O", 0.2856, 0.9541, 0.5911], ["Ga", 0.1657, 0.8795, 0.3233], ["Ga", 0.1076, 0.0485, 0.8118], ["O", 0.7795, 0.9681, 0.8997], ["O", 0.2951, 0.6475, 0.8386], ["O", 0.7482, 0.0123, 0.5764], ["O", 0.0822, 0.4961, 0.3327], ["O", 0.1264, 0.9004, 0.3973], ["O", 0.0098, 0.0697, 0.7586], ["Ga", 0.2221, 0.4546, 0.6834], ["Ga", 0.8683, 0.3605, 0.56], ["O", 0.4925, 0.8462, 0.7528], ["O", 0.4553, 0.144, 0.4901], ["O", 0.7523, 0.8355, 0.3466], ["O", 0.1886, 0.6124, 0.4414], ["Ga", 0.9637, 0.3378, 0.7628], ["O", 0.1759, 0.0489, 0.5024], ["Ga", 0.1646, 0.5843, 0.7933], ["O", 0.3457, 0.3296, 0.4943], ["Ga", 0.5946, 0.3871, 0.6519], ["O", 0.4981, 0.8298, 0.6376], ["Ga", 0.0013, 0.8205, 0.7311], ["O", 0.5789, 0.9378, 0.3118], ["O", 0.804, 0.7387, 0.848], ["Ga", 0.2571, 0.8905, 0.7799], ["O", 0.7582, 0.9148, 0.7861], ["N", 0.0984, 0.8897, 0.7921], ["O", 0.7607, 0.4936, 0.8014], ["Ga", 0.9681, 0.7843, 0.8507], ["Ga", 0.7237, 0.0909, 0.3184], ["Ga", 0.7716, 0.283, 0.4507], ["O", 0.815, 0.0715, 0.3736], ["O", 0.2178, 0.7275, 0.748], ["O", 0.5619, 0.3713, 0.5808], ["O", 0.274, 0.7704, 0.6515], ["O", 0.5961, 0.1987, 0.7828], ["N", 0.52, 0.3055, 0.3203], ["Ga", 0.9648, 0.2019, 0.4024], ["Ga", 0.6024, 0.7884, 0.7676], ["O", 0.4891, 0.35, 0.7737], ["O", 0.4285, 0.4768, 0.391], ["O", 0.0277, 0.6165, 0.6206], ["O", 0.7928, 0.3796, 0.6227], ["N", 0.0603, 0.7648, 0.5153], ["O", 0.749, 0.3246, 0.8635], ["O", 0.6313, 0.078, 0.4791], ["Ga", 0.9231, 0.4009, 0.3004], ["O", 0.8298, 0.4858, 0.3131], ["Ga", 0.7911, 0.817, 0.421], ["O", 0.0035, 0.6341, 0.3987], ["Ga", 0.5243, 0.1349, 0.718], ["O", 0.8289, 0.0603, 0.2694], ["Ga", 0.1848, 0.1433, 0.2832], ["O", 0.3758, 0.6097, 0.6853], ["Ga", 0.0874, 0.1483, 0.697], ["Ga", 0.3767, 0.8587, 0.5899], ["Ga", 0.708, 0.1778, 0.8266], ["Ga", 0.5796, 0.1537, 0.536], ["O", 0.5892, 0.5264, 0.5065], ["Ga", 0.0984, 0.6511, 0.55], ["Ga", 0.6822, 0.9617, 0.5054], ["Ga", 0.4492, 0.4213, 0.5556], ["Ga", 0.0784, 0.4424, 0.4648], ["Ga", 0.6062, 0.7823, 0.3046], ["O", 0.4809, 0.2257, 0.6718], ["H", 0.3559, 0.603, 0.306], ["H", 0.2215, 0.559, 0.2811], ["H", 0.7073, 0.8922, 0.2331], ["H", 0.6003, 0.5758, 0.2696], ["H", 0.6774, 0.0034, 0.8744], ["H", 0.078, 0.9964, 0.9044], ["H", 0.4659, 0.4794, 0.908], ["H", 0.869, 0.0232, 0.8961]]}, "structure_after_r2scan": {"lattice_angstrom": [[12.271, 0.0, 0.0], [-6.135, 10.627, 0.0], [0.0, 0.0, 25.373]], "sites_fractional": [["Mo", 0.125, 0.6604, 0.0697], ["Te", 0.7881, 0.3282, 0.9982], ["Te", 0.7889, 0.3277, 0.1411], ["Mo", 0.2913, 0.9925, 0.0707], ["Te", 0.9559, 0.6593, 0.9999], ["Te", 0.9566, 0.6585, 0.141], ["Mo", 0.1238, 0.1595, 0.071], ["Te", 0.7897, 0.8232, 0.9997], ["Te", 0.7924, 0.8263, 0.1402], ["Mo", 0.2867, 0.4898, 0.069], ["Te", 0.9555, 0.1603, 0.0003], ["Te", 0.952, 0.1614, 0.1369], ["Mo", 0.4548, 0.8273, 0.0704], ["Te", 0.1233, 0.4948, 0.9973], ["Te", 0.1236, 0.4939, 0.1405], ["Mo", 0.456, 0.3266, 0.0702], ["Te", 0.1254, 0.9938, 0.0011], ["Te", 0.1246, 0.9936, 0.1419], ["Mo", 0.6231, 0.6588, 0.0707], ["Te", 0.2871, 0.3219, 0.9994], ["Te", 0.2894, 0.3264, 0.1414], ["Mo", 0.7852, 0.9893, 0.0692], ["Te", 0.4559, 0.6602, 0.0], ["Te", 0.4528, 0.6568, 0.1402], ["Mo", 0.6242, 0.1606, 0.0697], ["Te", 0.2902, 0.8273, 0.9986], ["Te", 0.2891, 0.8257, 0.1419], ["Mo", 0.7868, 0.4922, 0.0701], ["Te", 0.4567, 0.16, 0.9989], ["Te", 0.4579, 0.1605, 0.1411], ["Mo", 0.9584, 0.8267, 0.0705], ["Te", 0.6212, 0.4929, 0.999], ["Te", 0.6217, 0.4929, 0.142], ["Mo", 0.9554, 0.3322, 0.0689], ["Te", 0.6207, 0.9921, 0.9989], ["Te", 0.622, 0.9933, 0.141], ["Ga", 0.4176, 0.5933, 0.8458], ["O", 0.3948, 0.4639, 0.8909], ["O", 0.2718, 0.3084, 0.3156], ["N", 0.7262, 0.3159, 0.5196], ["O", 0.856, 0.1847, 0.797], ["O", 0.8195, 0.9673, 0.4686], ["O", 0.4561, 0.0373, 0.3778], ["O", 0.6199, 0.0182, 0.8548], ["Ga", 0.3287, 0.1757, 0.4774], ["O", 0.2603, 0.7872, 0.3419], ["Ga", 0.0107, 0.7657, 0.439], ["Ga", 0.9226, 0.1232, 0.5903], ["Ga", 0.4484, 0.4032, 0.3285], ["O", 0.8985, 0.8778, 0.5785], ["O", 0.664, 0.1293, 0.678], ["O", 0.3125, 0.2856, 0.594], ["O", 0.5122, 0.3273, 0.8747], ["O", 0.6343, 0.7145, 0.4417], ["Ga", 0.1864, 0.297, 0.5588], ["O", 0.0252, 0.9598, 0.8739], ["Ga", 0.9076, 0.6456, 0.3431], ["N", 0.2516, 0.0492, 0.311], ["Ga", 0.1757, 0.3878, 0.3352], ["Ga", 0.2646, 0.9875, 0.6596], ["O", 0.9914, 0.6525, 0.8689], ["O", 0.9628, 0.3468, 0.2419], ["Ga", 0.2122, 0.9232, 0.5247], ["Ga", 0.5102, 0.6773, 0.629], ["O", 0.1345, 0.4716, 0.7349], ["Ga", 0.4954, 0.6408, 0.3998], ["O", 0.2256, 0.107, 0.6806], ["O", 0.2312, 0.3101, 0.7002], ["O", 0.9908, 0.069, 0.6409], ["O", 0.5555, 0.8128, 0.5244], ["Ga", 0.8325, 0.5056, 0.7365], ["Ga", 0.4818, 0.4799, 0.744], ["Ga", 0.3871, 0.3337, 0.8373], ["O", 0.9819, 0.6537, 0.729], ["O", 0.857, 0.7164, 0.3954], ["O", 0.9269, 0.8467, 0.4751], ["Ga", 0.7226, 0.6654, 0.6912], ["N", 0.2799, 0.7001, 0.5485], ["Ga", 0.9186, 0.7661, 0.542], ["O", 0.3681, 0.9899, 0.7173], ["O", 0.5448, 0.5681, 0.3009], ["N", 0.9285, 0.292, 0.4485], ["Ga", 0.8717, 0.9906, 0.3256], ["O", 0.3261, 0.8943, 0.4877], ["Ga", 0.4661, 0.0089, 0.449], ["Ga", 0.4031, 0.1453, 0.3486], ["Ga", 0.3466, 0.2703, 0.6651], ["Ga", 0.745, 0.8391, 0.8541], ["O", 0.4809, 0.4401, 0.6725], ["Ga", 0.6782, 0.3431, 0.3423], ["Ga", 0.9952, 0.0238, 0.4902], ["O", 0.6774, 0.7297, 0.6356], ["O", 0.1837, 0.4223, 0.612], ["O", 0.8602, 0.3752, 0.7246], ["O", 0.031, 0.023, 0.3277], ["Ga", 0.2819, 0.5516, 0.5639], ["O", 0.7583, 0.9696, 0.6807], ["Ga", 0.1213, 0.7032, 0.6816], ["O", 0.1729, 0.3868, 0.409], ["O", 0.0134, 0.4653, 0.8161], ["N", 0.7472, 0.5297, 0.6787], ["Ga", 0.6857, 0.4496, 0.5258], ["O", 0.3661, 0.9156, 0.8327], ["O", 0.3709, 0.4722, 0.7926], ["Ga", 0.8889, 0.4909, 0.8487], ["O", 0.5349, 0.022, 0.5842], ["Ga", 0.3121, 0.4249, 0.4483], ["Ga", 0.3396, 0.7372, 0.4754], ["Ga", 0.5492, 0.6619, 0.5081], ["O", 0.0371, 0.16, 0.5374], ["O", 0.0949, 0.1707, 0.2333], ["O", 0.0179, 0.2489, 0.3297], ["O", 0.1986, 0.4233, 0.5111], ["Ga", 0.1431, 0.6346, 0.3746], ["Ga", 0.9759, 0.2084, 0.2534], ["Ga", 0.3814, 0.7623, 0.7017], ["O", 0.9467, 0.2223, 0.7056], ["Ga", 0.6167, 0.3428, 0.8218], ["Ga", 0.4714, 0.8542, 0.832], ["Ga", 0.1428, 0.0546, 0.3852], ["O", 0.0266, 0.7492, 0.2973], ["Ga", 0.4336, 0.8704, 0.3567], ["O", 0.7573, 0.2513, 0.3174], ["Ga", 0.647, 0.9946, 0.6337], ["N", 0.5605, 0.7572, 0.8419], ["O", 0.6097, 0.6483, 0.7417], ["Ga", 0.8625, 0.5514, 0.6241], ["O", 0.3097, 0.1688, 0.4064], ["O", 0.6844, 0.3261, 0.4129], ["O", 0.8198, 0.5931, 0.5597], ["O", 0.9073, 0.2603, 0.6033], ["Ga", 0.8308, 0.2674, 0.6681], ["O", 0.3993, 0.6049, 0.4631], ["O", 0.0117, 0.4856, 0.5264], ["O", 0.8714, 0.8144, 0.7001], ["O", 0.4602, 0.8495, 0.4273], ["O", 0.2333, 0.1994, 0.8308], ["Ga", 0.8417, 0.8975, 0.6429], ["N", 0.4457, 0.5712, 0.5702], ["O", 0.0518, 0.1114, 0.4266], ["O", 0.1121, 0.8504, 0.6738], ["O", 0.2823, 0.5279, 0.286], ["Ga", 0.8539, 0.0633, 0.7459], ["O", 0.636, 0.7905, 0.2379], ["O", 0.4524, 0.707, 0.3444], ["O", 0.2907, 0.9525, 0.5912], ["Ga", 0.1667, 0.8755, 0.3257], ["Ga", 0.1151, 0.05, 0.8111], ["O", 0.784, 0.9708, 0.8981], ["O", 0.3072, 0.6527, 0.8367], ["O", 0.7558, 0.0158, 0.575], ["O", 0.0798, 0.4913, 0.3345], ["O", 0.1303, 0.8997, 0.3996], ["O", 0.0149, 0.0672, 0.7571], ["Ga", 0.2284, 0.4534, 0.6829], ["Ga", 0.8727, 0.3587, 0.5594], ["O", 0.4991, 0.8454, 0.7522], ["O", 0.4564, 0.1428, 0.4928], ["O", 0.7471, 0.8337, 0.3476], ["O", 0.1899, 0.611, 0.4415], ["Ga", 0.9714, 0.3397, 0.7624], ["O", 0.177, 0.047, 0.5048], ["Ga", 0.1736, 0.5854, 0.7931], ["O", 0.3373, 0.3256, 0.4976], ["Ga", 0.6012, 0.388, 0.6527], ["O", 0.5047, 0.8302, 0.6372], ["Ga", 0.0084, 0.8224, 0.7309], ["O", 0.5756, 0.9367, 0.3137], ["O", 0.8153, 0.7448, 0.8406], ["Ga", 0.2641, 0.8914, 0.7793], ["O", 0.7641, 0.9182, 0.7847], ["N", 0.1077, 0.8922, 0.7911], ["O", 0.7684, 0.4945, 0.8011], ["Ga", 0.9774, 0.7869, 0.8497], ["Ga", 0.7214, 0.0898, 0.3184], ["Ga", 0.7693, 0.2731, 0.451], ["O", 0.8117, 0.0694, 0.3737], ["O", 0.2243, 0.7278, 0.7475], ["O", 0.5682, 0.371, 0.5817], ["O", 0.2795, 0.768, 0.6511], ["O", 0.6059, 0.1996, 0.7812], ["N", 0.5187, 0.3014, 0.3215], ["Ga", 0.9643, 0.1966, 0.4017], ["Ga", 0.6099, 0.7891, 0.7673], ["O", 0.5003, 0.3553, 0.7735], ["O", 0.4316, 0.4703, 0.3931], ["O", 0.0331, 0.6179, 0.6203], ["O", 0.8001, 0.3803, 0.6222], ["N", 0.0632, 0.7631, 0.516], ["O", 0.7575, 0.3253, 0.8621], ["O", 0.6356, 0.0788, 0.4794], ["Ga", 0.921, 0.3982, 0.3012], ["O", 0.8293, 0.4839, 0.3158], ["Ga", 0.7938, 0.8191, 0.4208], ["O", 0.0028, 0.6315, 0.4001], ["Ga", 0.5317, 0.1337, 0.7175], ["O", 0.8224, 0.0574, 0.2694], ["Ga", 0.1779, 0.1411, 0.2838], ["O", 0.3814, 0.6094, 0.6843], ["Ga", 0.0948, 0.1489, 0.6965], ["Ga", 0.381, 0.8562, 0.5896], ["Ga", 0.7154, 0.1774, 0.8264], ["Ga", 0.5832, 0.1545, 0.5373], ["O", 0.5882, 0.5188, 0.506], ["Ga", 0.1026, 0.65, 0.5497], ["Ga", 0.6881, 0.9621, 0.505], ["Ga", 0.455, 0.4214, 0.5573], ["Ga", 0.0792, 0.4391, 0.4641], ["Ga", 0.6022, 0.7878, 0.3061], ["O", 0.4884, 0.2267, 0.6727], ["H", 0.3551, 0.5995, 0.3052], ["H", 0.2272, 0.5591, 0.2747], ["H", 0.6885, 0.8788, 0.229], ["H", 0.5852, 0.5709, 0.2679], ["H", 0.6821, 0.0031, 0.8745], ["H", 0.0754, 0.9952, 0.9057], ["H", 0.466, 0.4795, 0.9127], ["H", 0.8731, 0.0304, 0.898]]}, "definitions": "The barrier for holes is the channel's valence edge less the insulator's, and that for electrons is the insulator's conduction edge less the channel's. By our own rule, the glass's valence edge passes over one filled level for every 20 anions, which in oxides usually puts it 0.2 to 0.7 eV under the highest, and with nitrogen can put it further. Its conduction edge passes over up to as many empty levels that are spread over fewer than ten atoms.", "run_times": ["r²SCAN and HSE06 on the channel in our DFT code, 2 runs (3 to 12 atoms): 17 to 235 s each on 16 vCPUs (AMD EPYC, Intel Xeon).", "melt, quench and vibrations of the glass with PET-MAD, 6 runs (124 atoms): 2,705 to 3,780 s each on 4 vCPUs (AMD EPYC).", "r²SCAN relaxation of the glass in our DFT code, 6 runs (124 atoms): 162 to 2,187 s each on 16 vCPUs (AMD EPYC, Intel Xeon).", "levels of the glass in our DFT code, once with HSE06 and twice with dielectric-dependent PBE0, 6 runs (124 atoms): 413 to 1,172 s each on 16 vCPUs (AMD EPYC, Intel Xeon).", "melt and quench of the film with PET-MAD, 16 runs (182 atoms): 3,112 to 6,368 s each on 4 vCPUs (AMD EPYC).", "relaxation of the sheet on the film with PET-MAD and D3, 16 runs (218 atoms): 325 to 1,156 s each on 4 vCPUs (AMD EPYC, Intel Xeon).", "r²SCAN+rVV10 relaxation of the stack in our DFT code, 16 runs (218 atoms): 138 to 274 s each on 16 vCPUs (AMD EPYC, Intel Xeon)."]}